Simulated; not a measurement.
{"formula": "Ca5Au3", "space_group": "P6_3/mcm", "property": "relaxed structure and formation energy", "method": {"name": "r²SCAN", "program": "our DFT code", "known_error": "On alloys and other crystals with few anions or none in our tests, it missed measured formation enthalpies by 0.05 eV per atom and volumes by 1.5% on average. Its competing phases and elements may have used any of our builds. Put on one zero, their energies agreed within 0.13 meV per atom in nine of ten, but about one magnetic run in fifty ended in another state."}, "notes": ["A learned potential took the relaxation's first steps, and DFT finished it. No distortion of lower symmetry was looked for, except any that an order of spins or orbitals brings, so the crystal may be unstable against one.", "The values with spin–orbit coupling rest on a further run, with no atom moved. All the others leave it out. In our tests on six compounds, our DFT code and VASP differed by 0.01 eV per atom on average in the coupling's effect on the formation energy.", "The hull is built from a list of measured and predicted phases of these elements, in the same method. Most of those were relaxed by a learned potential and then loosely by DFT, which in a few left the potential's cell as it was.", "In our tests the cohesive energies of 22 transition metals missed by 0.4 eV per atom on average, and a compound carries its elements' errors in proportion.", "The states at the Fermi level are averaged over about 0.1 eV.", "A label such as Ca1 counts that element's sites, in the structure's order.", "The formation energy is relative to fcc Ca and fcc Au."], "structure": {"cell": {"a": 8.817, "c": 6.622}, "sites": [["Ca", "4d", "1/3", "2/3", 0], ["Ca", "6g", 0.2593, 0, 0.25], ["Au", "6g", 0.6098, 0, 0.25]], "relaxed_in": "r²SCAN", "before_relaxation": {"source": "a calculated one from the Alexandria database", "space_group": "P6_3/mcm", "cell": {"a": 8.866, "c": 6.655}, "sites": [["Ca", "4d", "1/3", "2/3", 0], ["Ca", "6g", 0.2581, 0, 0.25], ["Au", "6g", 0.6096, 0, 0.25]]}}, "values": {"formation_energy_eV_per_atom": -0.683, "energy_above_hull_meV_per_atom": 28, "cohesive_energy_eV_per_atom": 3.27, "band_gap_eV": 0.0, "states_at_fermi_level_per_eV_per_atom": 0.6, "unenhanced_sommerfeld_coefficient_mJ_per_K2_per_mol_of_atoms": 1.42, "density_g_per_cm3": 5.9, "volume_Å3_per_atom": 27.86, "magnetic_order": "none", "formation_energy_with_spin_orbit_eV_per_atom": -0.698, "band_gap_with_spin_orbit_eV": 0.0, "states_at_fermi_level_with_spin_orbit_per_eV_per_atom": 0.62, "dimensions_of_bonding": 3, "is_polar": false, "nearest_neighbours_Å": {"Ca–Au": 3.03}, "neighbours": {"Ca1": "6 Au at 3.19 Å and 8 Ca (2 at 3.31 and 6 at 3.70 Å)", "Ca2": "5 Au (2 at 3.03, 1 at 3.09 and 2 at 3.51 Å) and 4 Ca at 3.70 Å", "Au": "9 Ca at 3.03 to 3.51 Å"}, "shortest_distances_of_other_pairs_Å": {"Au–Au": 3.84}, "lowest_mixture_of_other_formulas": [{"formula": "Ca3Au2", "space_group": "R-3", "share_of_atoms": 0.781, "formation_energy_eV_per_atom": -0.747, "structure_is_by_analogy": true}, {"formula": "Ca5Au2", "space_group": "C2/c", "share_of_atoms": 0.219, "formation_energy_eV_per_atom": -0.573, "structure_is_from": "the Materials Project"}], "energy_above_that_mixture_meV_per_atom": 27}, "measured": ["Measured on Ca5Au3 (I4/mcm): volume 27.83 Å³/atom (diffraction)."], "notes_on_the_results": {"notes": ["The crystal lies 28 meV per atom above another structure of this formula, a measured one (COD 1510483) in space group I4/mcm. That structure has a formation energy of −0.710 eV per atom and 27.8 Å³ per atom, and is listed with 16 atoms in its primitive cell. On its own mesh of k-points, that structure's gap is zero in r²SCAN.", "No lower state came from starting with parallel or opposed spins."]}, "run_times": {"relaxation_and_ground_state": ["The learned potential PET-MAD, first guess at the structure, which DFT may not use (16 atoms): 12 s on 4 vCPUs (AMD EPYC).", "Our DFT code, r²SCAN single point, 7 runs (16 atoms): from 22 s (96 k-points, light settings) to 1.8 min (36 k-points, spin-polarised) on 4 vCPUs (Intel Xeon), summing to 5.6 min.", "Our DFT code, r²SCAN single point, 4 runs: from 15 s (16 atoms, 288 k-points) to 39 s (32 atoms, 48 k-points, spin-polarised, light settings) on 16 vCPUs (Intel Xeon), summing to 1.9 min.", "Our DFT code, r²SCAN relaxation, 2 runs (16 atoms, 4 steps): 21 s (150 k-points) and 30 s (288 k-points) on 16 vCPUs (Intel Xeon).", "Our DFT code, r²SCAN single point with band energies (16 atoms, 150 k-points, bands at 68 k-points): 31 s on 16 vCPUs (Intel Xeon).", "Our DFT code, r²SCAN single point with density of states (16 atoms, 80 k-points, 640-point k-mesh for the density of states): 30 s on 16 vCPUs (Intel Xeon).", "Our DFT code, r²SCAN+SOC single point with density of states (16 atoms, 80 k-points, 640-point k-mesh for the density of states): 88 s on 16 vCPUs (Intel Xeon).", "Together these used 1.8 vCPU-hours."]}}